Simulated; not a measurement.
{"formula": "Cu2HgSiSe2S2", "space_group": "Fmm2", "property": "Pockels effect", "method": {"name": "r²SCAN perturbation theory for χ⁽²⁾, the Raman tensors, the Born charges and the vibrations at Γ, in a clamped cell at 0 K and at low optical frequency", "program": "The DFT code, with our own scripts for combining those by Veithen, Gonze and Ghosez's formula", "known_error": "The error of these figures isn't known, since our tests against measurement counted no such run."}, "notes": ["Copper's filled 3d levels lie too high in r²SCAN, which often makes the gap far too narrow, so the electrons' response may be several times too large.", "The values leave out spin–orbit coupling.", "The remaining notes are on the crystal's structure and ground state.", "r²SCAN puts Cu's and Ag's filled d levels too high, so such a compound's gap is typically 0.6 to 1.1 eV too narrow, and can close."], "caution": "Some of these results are doubtful; see the notes after them.", "structure": {"cell": {"a": 7.92, "b": 7.962, "c": 10.574}, "sites": [["Cu", "8b", 0.25, 0.25, 0], ["Hg", "4a", 0, 0, 0.2376], ["Si", "4a", 0, 0, 0.7272], ["Se", "8c", 0, 0.2195, 0.8681], ["S", "8d", 0.2167, 0, 0.6043]], "relaxed_in": "r²SCAN", "starting_structure": "a calculated one from the Open Quantum Materials Database"}, "values": {"largest_r_pm_per_V": null, "largest_n3r_pm_per_V": null, "largest_n3r_over_the_permittivity_along_the_field_pm_per_V": null}, "ground_state": {"method": "r²SCAN", "program": "dft", "energy_above_hull_meV_per_atom": 23, "magnetic_order": "none"}, "notes_on_the_results": {"notes": ["This run failed a check, so its figures are only in these notes, as calculated, and aren't given as values. In r²SCAN the least direct gap is only 0.53 eV, under our limit of 0.7 eV, below which a response of third order depends strongly on the gap, and may not be converged.", "The electrons' response keeps r²SCAN's own gap, which is about 0.5 eV on its k-mesh, though a mesh can miss the band edges. The cell is clamped, as above its acoustic resonances, so the part that a piezoelectric strain adds is left out.", "r in pm/V, with its electrons' and its ions' parts in brackets, and x, y and z along a, b and c: r₄₂ = −7.93 (−7.14, −0.79), r₂₃ = −5.98 (−5.88, −0.10), r₅₁ = +4.48 (−0.78, +5.26), r₁₃ = +2.36 (−0.75, +3.11), r₃₃ = −1.13 (−2.80, +1.68), and symmetry gives the rest.", "The largest coefficient for any polarisation of the light and direction of the field is 8.76 pm/V, for light polarised at θ = 49° from z and φ = 90° from x, and a field at θ = 63° from z and φ = 90° from x. The clamped permittivity along that field is 14.6.", "Of that coefficient, taken as positive, the electrons give +8.36 pm/V and the ions +0.41. The ions' largest parts come from the vibrations at 270 cm⁻¹ (+0.54 pm/V, with its kinetic energy 75% on S and 18% on Cu), 140 cm⁻¹ (−0.39 pm/V, with 66% on Cu and 26% on Se) and 253 cm⁻¹ (+0.26 pm/V, with 81% on S and 18% on Se).", "The electrons' refractive index n at low frequency is 3.024 for light polarised along a, 3.267 along b and 2.964 along c. A field E changes the refractive index n by −n³rE/2.", "The product n³r reaches 272 pm/V, for about the same light and field as r.", "The ratio of n³r to the clamped permittivity along the field reaches 19.9 pm/V, for light polarised at θ = 61° from z and φ = 90° from x, and a field at θ = 38° from z and φ = 90° from x. There n is 3.187, the clamped permittivity is 13.0, and r is 7.97 pm/V, of which the electrons give +7.80 pm/V and the ions +0.17. The ions' largest parts come from the vibrations at 140 cm⁻¹ (−0.62 pm/V, with its kinetic energy 66% on Cu and 26% on Se) and 253 cm⁻¹ (+0.44 pm/V, with 81% on S and 18% on Se)."]}, "run_times": {"this_property": ["r²SCAN DFPT Raman tensors and χ⁽²⁾ with their ground state (8 atoms, 4×4×4 k-mesh, 8×8×8 k-mesh for the density and further k-points of its own for the field's response): 18 min on 16 vCPUs (AMD EPYC).", "r²SCAN DFPT Γ-point phonons, permittivity and Born charges with their ground state (8 atoms, 245 k-points, further k-points of its own for the field's response): 85 s on 16 vCPUs (AMD EPYC).", "Together these used 5.3 vCPU-hours."]}}